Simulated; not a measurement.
{"formula": "C10H8Br2Cl2CuN2", "space_group": "P2_1/c", "property": "refractive index and optical absorption", "method": {"name": "r²SCAN+rVV10 by independent particles, moved to HSE06's gap, without excitons, local fields, phonons or spin–orbit coupling", "program": "dft", "known_error": "We have no test on magnets, and in our tests on 54 other crystals with direct gaps over 1.2 eV, it missed the refractive index measured below the gap by 3% on average."}, "notes": ["The onsets share the error of HSE06's gap. In our tests on 44 magnetic insulators of 3d metals, HSE06 missed the measured gap, mostly an edge of absorption, by 0.7 eV on average, and was usually too wide.", "The remaining notes are on the crystal's structure and ground state.", "r²SCAN binds monovalent Cu in halides too weakly against divalent Cu and the metal, by 0.3 to 0.5 eV for each Cu atom in our tests against measurement. So it makes the real CuCl, CuBr and CuI unstable, and halides with less Cu too stable.", "Without a U, the gap in r²SCAN+rVV10 of a compound with moments on an open d shell can be several times too narrow.", "r²SCAN+rVV10 can choose the wrong magnetic order, or give one to a crystal that really has none."], "caution": "Some of these results are doubtful; see the notes after them.", "structure": {"cell": {"a": 3.791, "b": 13.774, "c": 11.903, "beta": 90.66}, "sites": [["N", "4e", 0.0038, 0.1395, 0.9556], ["H", "4e", 0.009, 0.0912, 0.3652], ["H", "4e", 0.2177, 0.6077, 0.6985], ["H", "4e", 0.2256, 0.1823, 0.1068], ["H", "4e", 0.232, 0.7188, 0.2617], ["Cu", "2a", 0, 0, 0], ["C", "4e", 0.0072, 0.1667, 0.3909], ["C", "4e", 0.12, 0.6658, 0.6457], ["C", "4e", 0.1277, 0.2074, 0.0261], ["C", "4e", 0.134, 0.1956, 0.4954], ["C", "4e", 0.1248, 0.7381, 0.1801], ["Br", "4e", 0.3088, 0.104, 0.6004], ["Cl", "4e", 0.361, 0.5358, 0.3514]], "relaxed_in": "r²SCAN+rVV10", "starting_structure": "a measured one from the Crystallography Open Database"}, "values": {"refractive_index_at_long_wavelengths": 1.81, "electronic_permittivity": 3.26, "refractive_index_at_589_nm": 1.84, "refractive_index_at_589_nm_by_polarisation": {"at 17° from a": 1.66, "along b": 1.93, "at 18° from c": 1.93}, "birefringence_at_long_wavelengths": 0.258, "birefringence_at_589_nm": 0.273, "abbe_number": 30, "onset_of_direct_absorption_at_1_per_μm_eV": 3.44, "onset_above_band_gap_eV": 0.01, "onset_of_direct_absorption_at_10_per_μm_eV": 5.17, "direct_absorption_at_589_nm_per_μm": 0, "efficiency_of_an_ideal_solar_cell_0.5_μm_thick_by_direct_absorption_percent": 0.5}, "ground_state": {"method": "r²SCAN+rVV10", "program": "dft", "energy_above_hull_meV_per_atom": 294, "magnetic_order": "antiferromagnetic"}, "notes_on_the_results": {"notes": ["Every transition is moved up by 1.88 eV, which makes the least direct gap 3.44 eV, as in HSE06. That is also its band gap, to within 0.02 eV.", "The transition across r²SCAN+rVV10's least direct gap is forbidden or nearly so: its Kane energy 2|p|²/m is under 0.01 eV. The first transition at that point whose mean Kane energy is 1 eV or more lies 2.69 eV higher.", "Some polarisation reaches 1 per μm at 3.44 eV, and each has done so by 4.29 eV. But they don't all reach it at once until 5.48 eV.", "Up to 10 eV, the mean ε₂, smoothed by 0.1 eV, has peaks of 1.4 at 5.3 eV, 4.5 at 6.8 eV, 2.6 at 7.6 eV and 1.8 at 9.6 eV.", "The shift exceeds the gap that it corrects, so the strength of the absorption near the edge is uncertain. Where that absorption is strong, the index is uncertain too, even at long wavelengths. In a magnet one shift for all transitions is crude, and those within an ion's own shell, which colour many such crystals, are missing. Local fields, which are strong in a molecule or a molecular ion, would lower the index most along its bonds, and can halve the birefringence."]}, "run_times": {"this_property": ["HSE06 single point with band energies (100 atoms, 4 k-points, bands at 6 k-points, spin-polarised): 5.9 min on 32 vCPUs (Intel Xeon).", "r²SCAN+rVV10 single point with independent-particle optics (100 atoms, 32 k-points, 485 bands, k·p interpolation between the k-points, spin-polarised): 3.7 min on 16 vCPUs (AMD EPYC).", "r²SCAN+rVV10 single point with independent-particle optics (100 atoms, 32 k-points, 1 k-point for the optics, 136 empty bands, spin-polarised): 2.5 min on 16 vCPUs (AMD EPYC).", "Together these used 4.8 vCPU-hours."]}}